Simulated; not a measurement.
{"formula": "BeS", "space_group": "F-43m", "property": "self-trapping of a carrier as a small polaron", "of": {"carrier": "electron"}, "method": {"name": "r²SCAN supercell at one k-point, searched from several distortions in PBEsol, with the carrier's self-interaction avoided by taking its energy from an orbital of the distorted, neutral cell and its forces from a run with a twentieth of it", "program": "VASP 6.6.1, with our DFT code for the permittivities", "known_error": "In 34 cases in oxides and halides, of which only three were free holes, it agreed with measurement on whether a carrier traps itself."}, "notes": ["A starting distortion around a single atom was calculated for Be, and for no other element.", "The remaining notes are on the crystal's structure and ground state.", "The gap in r²SCAN is typically 20 to 30% too narrow, by our tests."], "structure": {"cell": {"a": 4.869}, "sites": [["Be", "4a", 0, 0, 0], ["S", "4c", 0.25, 0.25, 0.25]], "relaxed_in": "r²SCAN", "starting_structure": "a measured one from the Crystallography Open Database"}, "values": {"trapping_energy_eV": 0.0}, "ground_state": {"method": "r²SCAN", "program": "our DFT code", "energy_above_hull_meV_per_atom": 0, "magnetic_order": "none"}, "notes_on_the_results": {"notes": ["The supercell has 54 atoms, and its images lie 10.3 Å apart. In that cell, at one mean-value k-point, away from Γ, VASP relaxed two starting distortions with PBEsol, in which none bound the electron, and then the likeliest of them with r²SCAN. In r²SCAN, at that k-point, the undistorted cell's lowest empty orbital is 68% on Be and 32% on S, counting only what lies within spheres about the atoms, which would miss much of it if it is s-like.", "No self-trapped electron was found. From the likeliest starting structure it spread too far to count as localised in both functionals, even when the forces that it exerts on the atoms were artificially increased. So the trapping energy is given as 0. A large polaron, wider than the cell, isn't ruled out."]}, "run_times": {"this_property": ["Our DFT code, r²SCAN single point (2 atoms, 7×7×7 k-mesh): 1 s on 4 vCPUs (Intel Xeon).", "Our DFT code, r²SCAN DFPT Γ-point phonons, permittivity and Born charges with their ground state (2 atoms, 7×7×7 k-mesh, 8×8×8 k-mesh for the field's response in a reduced basis): 19 s on 4 vCPUs (AMD EPYC)."]}}